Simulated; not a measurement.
{"formula": "AsSeBr", "space_group": "P2_1/m", "property": "effective masses", "method": {"name": "r²SCAN+rVV10 without spin–orbit coupling or phonons, as the bare bands' conductivity masses, averaged over each edge's carriers at 300 K", "program": "The DFT code and BoltzTraP2 26.3.1", "known_error": "In our tests against HSE06 with spin–orbit coupling, r²SCAN's mean masses were 8% off for the electrons of 12 semiconductors and 13% off for the holes of nine, which were mostly too light."}, "notes": ["The layers lie in the ab plane.", "A carrier's mass is the harmonic mean over directions.", "The distance to the next band is the least at one k-point, among the states within 0.1 eV of the edge.", "Coordinates of k are in the reciprocal axes of the conventional cell.", "The remaining notes are on the crystal's structure and ground state.", "The gap in r²SCAN+rVV10 is typically 20 to 30% too narrow, by our tests."], "values": {"electron_mass_mₑ": 0.43, "electron_masses_by_direction_mₑ": {"along b": 0.24, "along [10−1]": 0.43, "at 2° from [101]": 2.1}, "electron_mass_within_layers_mₑ": 0.36, "electron_density_of_states_mass_mₑ": 0.82, "effective_density_of_conduction_states_at_300_K_per_cm3": 1.9e+19, "conduction_bottom_at": "near k = (0.44, 0, −0.05)", "distance_to_the_next_conduction_band_eV": 0.57, "hole_mass_mₑ": 1.2, "hole_masses_by_direction_mₑ": {"along b": 0.83, "at 9° from [101]": 1.1, "at 12° from [10−1]": 2.9}, "hole_mass_within_layers_mₑ": 1.0, "hole_density_of_states_mass_mₑ": 2.6, "effective_density_of_valence_states_at_300_K_per_cm3": 1e+20, "valence_top_at": "near k = (0.5, 0.12, 0)", "distance_to_the_next_valence_band_eV": 0.58}, "structure": {"cell": {"a": 6.622, "b": 3.782, "c": 6.366, "beta": 91.09}, "sites": [["As", "2e", 0.2258, 0.25, 0.4985], ["Se", "2e", 0.9184, 0.25, 0.2663], ["Br", "2e", 0.6029, 0.25, 0.7756]], "relaxed_in": "r²SCAN+rVV10", "starting_structure": "a calculated one, made by putting other elements into a structure from the Materials Project or the Crystallography Open Database and relaxing it with the learned potential PET-OMat"}, "ground_state": {"method": "r²SCAN+rVV10", "program": "dft", "energy_above_hull_meV_per_atom": 11, "magnetic_order": "none"}, "notes_on_the_results": {"notes": ["The remaining notes are on the crystal's structure and ground state.", "The crystal lies 11 meV per atom above another structure of this formula, one built by analogy with a form of AsSeI, in space group P2_1/c, whose strongest bonds, judged by their lengths, form chains."]}, "run_times": {"this_property": ["r²SCAN+rVV10 single point with band energies, 2 runs (6 atoms, 54 k-points): 5 s (bands at 2 k-points) and 10 s (bands at 95 k-points) on 4 vCPUs (Intel Xeon).", "r²SCAN+rVV10 single point with band energies, 4 runs (6 atoms, 54 k-points): from 7 s (bands at 280 k-points) to 15 s (bands at 320 k-points) on 16 vCPUs (Intel Xeon), summing to 39 s.", "BoltzTraP2, band interpolation and Boltzmann transport (6 atoms, 2 bands, 595 irreducible k-points): 5 s on 4 vCPUs (AMD EPYC).", "Together these used 12 vCPU-minutes."]}}